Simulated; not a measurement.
{"material": "amorphous Si₈₇Zn₁₃ oxide", "family": "silicate glasses and oxynitrides", "design": {"base": "Si", "second": "Zn", "second_percent": 13, "third": null, "third_percent": 0, "fourth": null, "fourth_percent": 0, "nitrogen": 0}, "nominal_atomic_percent": {"O": 65.16, "Si": 30.31, "Zn": 4.53}, "method": "One cell of this glass, which learned potentials quenched from the melt and DFT then relaxed. One cell's values scatter about the glass's. Springs kept the hot anions from pairing. So fast a quench leaves more disorder than a real glass has, and the composition may really crystallise or unmix. VASP then calculated the cells in r²SCAN+rVV10 at one k-point, without spin. A cell counts as relaxed if no force is over 0.15 eV/Å. A learned potential proposes how the ions follow a strain or a field, and directions in which it slides are pinned. That can leave one cell's modulus a fifth too high. The moduli are Voigt's averages, an upper bound. Neighbours are counted within 1.32 times the cation's usual distance to its three nearest anions, and their means are over the cations. The mean bond length averages each kind of bond's median. The formation energy is from the elements' crystals and molecules, whose runs had their own cutoff and k-meshes, with no correction. The electrons' responses are plain r²SCAN's. The spectrum is of independent electrons on a finer mesh, with the empty bands raised by HSE06's shift. Tauc's line is fitted where α is 30,000 to 200,000 per cm, and no gap is given where it ends well below the cells' lowest transitions. The index is at 633 nm, from ε∞ in a finite field, with that spectrum's dispersion.", "check_against_measurements": {"summary": "Against measurements on dense films and bulk glasses of oxides and oxynitrides, this method's mean error, and its root-mean-square error in a change, were: density 1% low and 5% (45 cases); Young's modulus 18% low and 21% (29 cases); index 1% high and 3% (34 cases); dielectric constant κ 3% low and 37% (76 cases); Tauc gap 13% low and 23% (31 cases, and 1 with no value). Over amorphous materials of all sorts, they were 1% high and 2% for 50 bond lengths, and 1% high and 13% for 53 coordination numbers. No formation energy or thermal conductivity was compared.", "properties": {"density": {"bar": "met", "least_change_taken_as_resolved": "12%"}, "Young's modulus": {"bar": "missed, with an error in a change of 21% (23% among films), against a bar of 11% and 64% for predicting no change", "least_change_taken_as_resolved": "26%"}, "refractive index": {"bar": "missed, with an error in a change of 4.1% among films, against a bar of 3.5% and 19% for predicting no change", "least_change_taken_as_resolved": "7%"}, "dielectric constant κ": {"bar": "missed, with an error in a change of 37% (45% among films), against a bar of 15% and 90% for predicting no change", "least_change_taken_as_resolved": "45%"}, "Tauc gap": {"bar": "missed, with an error in a change of 23%, against a bar of 9% and 39% for predicting no change", "least_change_taken_as_resolved": "26%"}, "mean bond length": {"bar": "missed, with an error in a change of 2.7% among films, against a bar of 2% and 22% for predicting no change", "least_change_taken_as_resolved": "4%"}, "mean coordination number": {"bar": "missed, with an error in a change of 13% (15% among films), against a bar of 10% and 69% for predicting no change", "least_change_taken_as_resolved": "17%"}}}, "atoms_in_the_cell": {"O": 65, "Si": 30, "Zn": 5}, "density_g_per_cm3": 2.541, "youngs_modulus_gpa": 69.118, "mean_coordination": 3.943, "mean_bond_length_angstrom": 1.661, "formation_energy_ev_per_atom": -2.793, "static_dielectric_constant": 4.521, "refractive_index": 1.511, "tauc_gap_ev": 5.75, "bulk_modulus_gpa": 40.272, "shear_modulus_gpa": 28.468, "electronic_dielectric_constant": 2.254, "hse06_gap_between_levels_at_gamma_ev": 4.438, "failures": [], "structure_from_the_learned_potential": {"cubic_cell_side_angstrom": 11.339, "positions_angstrom": {"O": [[11.123, 3.658, 1.025], [7.336, 1.132, 3.427], [3.589, 2.531, 1.136], [2.15, 2.125, 10.389], [0.509, 1.154, 0.951], [2.791, 10.778, 8.411], [0.842, 1.077, 7.621], [7.455, 3.271, 1.89], [0.929, 8.244, 4.598], [2.6, 11.016, 11.05], [0.102, 5.136, 9.352], [10.207, 9.317, 10.371], [6.839, 8.078, 3.04], [0.287, 0.279, 9.97], [4.777, 2.757, 10.148], [6.225, 4.748, 8.441], [9.629, 1.865, 2.309], [4.161, 9.125, 9.988], [3.387, 5.11, 5.508], [8.427, 6.008, 8.718], [5.665, 11.178, 4.967], [0.198, 1.276, 4.689], [8.607, 7.362, 10.88], [1.641, 6.736, 0.132], [9.382, 5.014, 2.369], [2.214, 2.203, 3.386], [6.36, 7.682, 9.488], [2.397, 6.474, 9.071], [8.327, 3.259, 4.353], [5.721, 1.963, 7.895], [0.582, 5.873, 2.321], [10.72, 7.822, 1.067], [10.757, 10.19, 7.969], [3.021, 4.567, 10.874], [10.133, 7.92, 6.275], [9.614, 2.029, 10.989], [8.425, 4.689, 11.232], [1.454, 3.364, 5.687], [9.735, 7.794, 3.766], [8.634, 3.452, 8.886], [10.5, 10.177, 4.821], [11.328, 3.701, 3.627], [3.391, 0.802, 6.247], [1.181, 5.681, 6.98], [1.398, 10.555, 3.44], [4.302, 6.763, 10.929], [6.923, 5.784, 1.848], [8.439, 9.313, 1.21], [0.052, 7.664, 8.626], [1.491, 10.605, 5.988], [5.12, 6.159, 3.81], [7.238, 1.498, 9.979], [5.953, 8.595, 0.576], [6.237, 10.455, 2.357], [1.802, 8.259, 2.137], [3.467, 9.083, 4.057], [8.159, 4.56, 6.586], [4.244, 3.78, 3.312], [5.863, 4.052, 5.278], [8.716, 8.514, 8.502], [4.943, 0.192, 9.786], [9.569, 1.107, 8.564], [7.553, 5.86, 4.457], [4.642, 1.144, 3.039], [2.945, 3.783, 7.759]], "Si": [[7.946, 7.412, 9.39], [10.949, 4.608, 2.355], [2.224, 4.509, 6.535], [0.827, 7.205, 1.428], [6.912, 9.108, 1.771], [2.144, 0.223, 7.135], [7.462, 4.336, 5.167], [5.7, 1.575, 9.469], [1.95, 8.98, 3.571], [10.664, 8.521, 4.852], [10.304, 8.855, 8.76], [8.741, 2.013, 9.626], [0.978, 2.652, 4.347], [10.54, 2.129, 0.975], [3.367, 3.021, 10.961], [3.665, 2.404, 2.723], [4.584, 4.796, 4.504], [6.576, 6.519, 3.227], [9.518, 8.515, 0.26], [7.758, 4.631, 8.179], [0.863, 6.248, 8.494], [2.842, 6.147, 10.584], [1.409, 0.796, 10.969], [0.507, 11.033, 4.719], [5.21, 8.047, 10.589], [8.232, 2.368, 2.976], [5.98, 0.286, 3.424], [3.601, 10.612, 9.818], [11.002, 0.353, 8.503], [8.072, 4.719, 1.416]], "Zn": [[8.94, 6.9, 5.286], [9.91, 5.033, 10.256], [4.687, 3.914, 8.106], [5.334, 1.006, 6.404], [3.662, 10.66, 4.939]]}}, "structure_relaxed_by_dft": {"cubic_cell_side_angstrom": 11.302, "positions_angstrom": {"O": [[11.076, 3.657, 1.01], [7.318, 1.108, 3.436], [3.59, 2.481, 1.141], [2.163, 2.095, 10.345], [0.517, 1.144, 0.955], [2.768, 10.753, 8.386], [0.836, 1.114, 7.587], [7.417, 3.246, 1.893], [0.976, 8.231, 4.606], [2.581, 10.943, 11.031], [0.091, 5.114, 9.34], [10.159, 9.334, 10.314], [6.823, 8.059, 3.018], [0.289, 0.281, 9.926], [4.774, 2.77, 10.122], [6.192, 4.749, 8.375], [9.602, 1.843, 2.297], [4.147, 9.076, 9.924], [3.387, 5.08, 5.546], [8.418, 5.983, 8.694], [5.668, 11.104, 4.979], [0.142, 1.278, 4.672], [8.595, 7.356, 10.84], [1.647, 6.75, 0.108], [9.324, 5.021, 2.333], [2.166, 2.183, 3.368], [6.349, 7.66, 9.434], [2.405, 6.423, 9.029], [8.324, 3.242, 4.342], [5.732, 1.966, 7.886], [0.575, 5.871, 2.286], [10.703, 7.849, 1.046], [10.756, 10.158, 7.911], [2.989, 4.543, 10.878], [10.139, 7.826, 6.269], [9.596, 2.025, 10.942], [8.343, 4.661, 11.172], [1.439, 3.343, 5.667], [9.767, 7.743, 3.74], [8.586, 3.426, 8.846], [10.465, 10.118, 4.855], [11.26, 3.714, 3.615], [3.424, 0.846, 6.262], [1.156, 5.647, 6.96], [1.357, 10.528, 3.408], [4.31, 6.713, 10.883], [6.846, 5.753, 1.834], [8.404, 9.325, 1.195], [0.074, 7.648, 8.629], [1.521, 10.62, 5.947], [5.083, 6.158, 3.827], [7.218, 1.464, 9.981], [5.933, 8.573, 0.555], [6.178, 10.436, 2.331], [1.817, 8.246, 2.126], [3.488, 9.101, 4.015], [8.144, 4.56, 6.553], [4.174, 3.789, 3.305], [5.845, 4.017, 5.242], [8.694, 8.499, 8.452], [4.908, 0.197, 9.77], [9.522, 1.081, 8.522], [7.525, 5.833, 4.42], [4.618, 1.155, 3.104], [2.907, 3.729, 7.768]], "Si": [[7.935, 7.392, 9.348], [10.894, 4.615, 2.334], [2.202, 4.47, 6.54], [0.835, 7.21, 1.408], [6.879, 9.099, 1.754], [2.151, 0.269, 7.116], [7.441, 4.316, 5.139], [5.686, 1.568, 9.46], [1.965, 8.978, 3.551], [10.667, 8.467, 4.858], [10.283, 8.836, 8.714], [8.71, 1.991, 9.593], [0.936, 2.647, 4.329], [10.513, 2.118, 0.967], [3.361, 3.003, 10.941], [3.629, 2.389, 2.733], [4.553, 4.78, 4.503], [6.532, 6.506, 3.214], [9.49, 8.528, 0.251], [7.732, 4.619, 8.142], [0.86, 6.219, 8.474], [2.839, 6.116, 10.549], [1.408, 0.778, 10.937], [0.486, 11.005, 4.7], [5.198, 8.008, 10.536], [8.208, 2.341, 2.973], [5.955, 0.273, 3.44], [3.577, 10.564, 9.787], [10.971, 0.36, 8.457], [8.005, 4.699, 1.399]], "Zn": [[8.96, 6.822, 5.226], [9.858, 4.996, 10.232], [4.661, 3.87, 8.09], [5.374, 0.991, 6.398], [3.667, 10.64, 4.97]]}}, "run_times": ["melt and quench on the learned potential PET-MAD-S 1.6 (with VASP's single points, to correct its pressure), 6 runs (98 to 101 atoms): 5,287 to 8,634 s each on 4 vCPUs (AMD EPYC).", "r²SCAN+rVV10 relaxation in VASP, 6 runs (98 to 101 atoms): 693 to 1,423 s each on 16 vCPUs (AMD EPYC, Intel Xeon).", "r²SCAN response to a field in VASP, 4 runs (98 to 101 atoms): 728 to 2,070 s each on 16 vCPUs (AMD EPYC, Intel Xeon).", "r²SCAN+rVV10 force constants in VASP, 4 runs (98 to 101 atoms): 816 to 1,805 s each on 16 vCPUs (AMD EPYC, Intel Xeon).", "r²SCAN+rVV10 elastic constants in VASP, 6 runs (98 to 101 atoms): 1,577 to 5,085 s each on 16 vCPUs (AMD EPYC, Intel Xeon).", "HSE06 levels in VASP, 4 runs (98 to 101 atoms): 142 to 224 s each on 16 vCPUs (AMD EPYC, Intel Xeon).", "r²SCAN optical spectrum in VASP, 4 runs (98 to 101 atoms): 376 to 846 s each on 16 vCPUs (AMD EPYC, Intel Xeon).", "r²SCAN response to a field in VASP (again, by damped steps, as the Born charges had missed their sum rule), 2 runs (100 to 101 atoms): 2,681 to 3,286 s each on 16 vCPUs (AMD EPYC)."]}